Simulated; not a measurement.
{"formula": "TiMnRuSn", "space_group": "I-4m2", "property": "relaxed structure and formation energy", "method": {"name": "r²SCAN", "program": "dft", "known_error": "On alloys and other crystals with few anions or none in our tests, it missed measured formation enthalpies by 0.05 eV per atom and volumes by 1.5% on average. Its competing phases and elements may have used any of our builds. Put on one zero, their energies agreed within 0.13 meV per atom in nine of ten, but about one magnetic run in fifty ended in another state."}, "notes": ["A learned potential took the relaxation's first steps, and DFT finished it. No distortion of lower symmetry was looked for, except any that an order of spins or orbitals brings, so the crystal may be unstable against one.", "The values with spin–orbit coupling rest on a further run, with no atom moved and the spins started along c. All the others leave it out.", "The hull is built from a list of measured and predicted phases of these elements, in the same method. Most of those were relaxed by a learned potential and then loosely by DFT, which in a few left the potential's cell as it was.", "In our tests the cohesive energies of 22 transition metals missed by 0.4 eV per atom on average, and a compound carries its elements' errors in proportion.", "Our list of phases has no other structure of this formula, so none was compared.", "Its gap is called direct or indirect in the zone of the magnetic cell, which is 4 times as large as the crystal's primitive cell and folds its bands.", "r²SCAN can choose the wrong magnetic order, or give one to a crystal that really has none."], "caution": "Some of these results are doubtful; see the notes after them.", "values": {"formation_energy_eV_per_atom": -0.367, "energy_above_hull_meV_per_atom": 78, "cohesive_energy_eV_per_atom": 4.73, "band_gap_eV": 0.16, "gap_is_direct": false, "least_direct_gap_eV": 0.2, "density_g_per_cm3": 8.47, "volume_Å3_per_atom": 15.81, "magnetic_order": "antiferromagnetic", "kind_of_order_is_decided_in_this_method": true, "net_moment_μB_per_formula_unit": 0.0, "formation_energy_with_spin_orbit_eV_per_atom": -0.365, "band_gap_with_spin_orbit_eV": 0.15, "dimensions_of_bonding": 3, "is_polar": false, "nearest_neighbours_Å": {"Mn–Sn": 2.74, "Ti–Mn": 2.74, "Ti–Ru": 2.74}, "neighbours": {"Ti": "4 Mn at 2.74 Å, 4 Ru at 2.74 Å and 6 Sn (2 at 3.04 and 4 at 3.23 Å)", "Mn": "4 Ti at 2.74 Å, 4 Sn at 2.74 Å and 6 Ru (2 at 3.04 and 4 at 3.23 Å)", "Ru": "4 Ti at 2.74 Å, 4 Sn at 2.74 Å and 6 Mn (2 at 3.04 and 4 at 3.23 Å)", "Sn": "4 Mn at 2.74 Å, 4 Ru at 2.74 Å and 6 Ti (2 at 3.04 and 4 at 3.23 Å)"}, "lowest_mixture_of_other_formulas": [{"formula": "TiRu", "space_group": "Pm-3m", "share_of_atoms": 0.5, "formation_energy_eV_per_atom": -0.839, "structure_is_from": "the Materials Project"}, {"formula": "Mn3Sn2", "space_group": "Pnma", "share_of_atoms": 0.417, "formation_energy_eV_per_atom": -0.062, "structure_is_from": "the Materials Project"}, {"formula": "Sn", "share_of_atoms": 0.083}], "energy_above_that_mixture_meV_per_atom": 78}, "structure": {"cell": {"a": 4.564, "c": 6.072}, "sites": [["Ti", "2a", 0, 0, 0], ["Mn", "2c", 0, 0.5, 0.25], ["Ru", "2d", 0, 0.5, 0.75], ["Sn", "2b", 0, 0, 0.5]], "relaxed_in": "r²SCAN", "before_relaxation": {"source": "a calculated one from the Open Quantum Materials Database", "space_group": "F-43m", "cell": {"a": 6.215}, "sites": [["Ti", "4a", 0, 0, 0], ["Mn", "4c", 0.25, 0.25, 0.25], ["Ru", "4d", 0.75, 0.75, 0.75], ["Sn", "4b", 0.5, 0.5, 0.5]]}}, "notes_on_the_results": {"notes": ["The crystal's relaxation began in space group F-43m with 4 atoms in the primitive cell, and didn't keep that symmetry.", "The formation energy is relative to ω-Ti (lower in r²SCAN than its usual form), antiferromagnetic δ-Mn (lower in r²SCAN than its usual form), hcp Ru and grey Sn.", "Spin–orbit coupling changes the gap by at most a third, and on average narrows the direct gaps by under a third of the least one, so the bands are taken not to be inverted by it.", "Calculated moments can open a gap as narrow as this crystal's in one that is really a metal, as r²SCAN's do in TaSe₂, though a real gap may also be wider."]}, "run_times": {"relaxation_and_ground_state": ["The learned potential PET-OMat, first guess at the structure, which DFT may not use (4 atoms): 7 s on 4 vCPUs (AMD EPYC).", "r²SCAN single point (4 atoms, 6×6×6 k-mesh, spin-polarised): 13 s on 4 vCPUs (Intel Xeon).", "r²SCAN relaxation (4 atoms, 9×9×9 k-mesh, spin-polarised, 6 steps): 19 s on 4 vCPUs (Intel Xeon).", "r²SCAN relaxation, 3 runs (spin-polarised): from 15 s (8 atoms, 294 k-points, 6 steps) to 16 s (16 atoms, 75 k-points, 6 steps) on 16 vCPUs (AMD EPYC), summing to 47 s.", "r²SCAN single point, 6 runs (spin-polarised, light settings): from 8 s (4 atoms, 9×9×9 k-mesh) to 25 s (8 atoms, 432 k-points) on 4 vCPUs, summing to 92 s.", "r²SCAN single point, 4 runs (spin-polarised): from 11 s (16 atoms, 216 k-points, light settings) to 43 s (16 atoms, 864 k-points) on 16 vCPUs, summing to 1.7 min.", "r²SCAN single point with band energies, 3 runs (16 atoms, 864 k-points, spin-polarised): from 39 s (bands at 11 k-points) to 64 s (bands at 63 k-points) on 16 vCPUs (AMD EPYC), summing to 2.6 min.", "r²SCAN single point with band energies (16 atoms, 75 k-points, bands at 11 k-points, spin-polarised): 34 s on 4 vCPUs (Intel Xeon).", "r²SCAN+SOC single point with band energies, 2 runs (16 atoms, 75 k-points): 26 s (bands at 11 k-points) and 38 s (with a search for the band edges over many further k-points) on 16 vCPUs (AMD EPYC).", "Together these used 1.8 vCPU-hours."]}}